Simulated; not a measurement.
{"formula": "Tb3CuSiSe7", "space_group": "P6_3", "property": "orbital make-up of the electronic states", "method": {"name": "r²SCAN, with Löwdin's projections of the states", "program": "our DFT code", "known_error": "In our tests on 61 crystals, our DFT code and VASP agreed within 0.05 eV on a centre and 1 point on a share nine times in ten, but another choice of orbitals often changes a share by 10 to 60% of itself, and typically moves a centre by 0.1 eV, or by 0.3 for an early metal's d and 0.7 for a metal's p."}, "notes": ["Our DFT code projects the states on free atoms' orbitals, made orthogonal by Löwdin's method, and our own script averages over energy, so counts and shares are approximate.", "A shell's centre is the mean energy of the middle 80% of its filled states, over all its element's atoms, and its marks are the means around their 10% and 90% points. Its count includes its share of the bonds, so a formally empty shell has one too.", "Energies are from the valence-band top, and states are counted down to −12 eV, or −17 for Tb 5d, Si 3p and Se 4p. A shell may have gaps between its marks, so its centre is a mean and needn't be a level. Weight in a distant band can pull a mark far out, and the centre too.", "The shares of the highest filled and the lowest empty state are means over any states that are degenerate with them. Those within 0.3 eV can differ, since a flatter band nearby can outweigh that state.", "The rest of the states lies in shells that aren't named, such as most elements' outer s, or in no orbital, as between the atoms. Most metals' empty p shells aren't projected on, so their neighbours' counts and shares take in part of that weight.", "The d shell of Tb is wide enough to take in part of the neighbours' states, so its weight in the filled states can be too high.", "These states are calculated without spin–orbit coupling, which would split Se 4p.", "The remaining notes are on the crystal's structure and ground state.", "Tb is calculated as trivalent, with its 4f electrons held in the core, so their moment and levels are left out. Its PAW file is pslibrary's, regenerated with an added f projector that was set by agreement with VASP.", "r²SCAN puts Cu's and Ag's filled d levels too high, so such a compound's gap is typically 0.6 to 1.1 eV too narrow, and can close."], "structure": {"cell": {"a": 10.329, "c": 6.017}, "sites": [["Tb", "6c", 0.1328, 0.3562, 0], ["Cu", "2a", 0, 0, 0.452], ["Si", "2b", "1/3", "2/3", 0.5903], ["Se", "2b", "1/3", "2/3", 0.2162], ["Se", "6c", 0.0985, 0.2595, 0.468], ["Se", "6c", 0.1017, 0.5794, 0.7425]], "relaxed_in": "r²SCAN", "starting_structure": "a calculated one from the Materials Project"}, "values": {"filled_shells": {"Tb 5d": {"electrons_per_atom": 1.8, "centre_eV": null, "lower_mark_eV": null, "upper_mark_eV": -0.9}, "Cu 3d": {"electrons_per_atom": 9.7, "centre_eV": -1.8, "lower_mark_eV": -3.3, "upper_mark_eV": -0.6}, "Si 3p": {"electrons_per_atom": 2.3, "centre_eV": null, "lower_mark_eV": null, "upper_mark_eV": -2.5}, "Se 4p": {"electrons_per_atom": 4.6, "centre_eV": -2.65, "lower_mark_eV": -4.8, "upper_mark_eV": -0.8}}, "shares_within_0.3_eV_of_the_valence_band_top_percent": {"Se 4p": 65, "Cu 3d": 24, "Tb 5d": 8, "the rest": 3}, "shares_within_0.3_eV_of_the_conduction_band_bottom_percent": {"Tb 5d": 79, "Se 4p": 6, "Si 3p": 3, "the rest": 12}, "shares_of_the_highest_filled_state_percent": {"Se 4p": 70, "Cu 3d": 21, "Tb 5d": 5, "Si 3p": 1, "the rest": 3}, "shares_of_the_lowest_empty_state_percent": {"Tb 5d": 80, "Se 4p": 3, "Si 3p": 3, "the rest": 13}}, "ground_state": {"method": "r²SCAN", "program": "our DFT code", "energy_above_hull_meV_per_atom": 0, "magnetic_order_without_4f_moments": "none"}, "notes_on_the_results": {"notes": ["Part of Tb 5d lies far down, among the s bands, which pull its lower mark down to −11.2 eV, and can pull its centre too, which comes out at −3.33 eV, so neither is given as a value.", "Part of Si 3p lies far down, among the s bands, which pull its lower mark down to −13.1 eV, and can pull its centre too, which comes out at −6.39 eV, so neither is given as a value."]}, "run_times": {"this_property": ["Our DFT code, r²SCAN single point with density of states (24 atoms, 36 k-points, 441-point k-mesh for the density of states): 1.9 min on 16 vCPUs (AMD EPYC)."]}}